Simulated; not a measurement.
{"fragment": "SiI2", "formula": "SiI2", "face": "IrSi(011)", "about": "Part of a network of reactions for the thermal atomic layer deposition of IrSi on itself. The slab was cut from the crystal at rev-vdW-DF2's lattice (a = 5.556, b = 3.295, c = 6.265 Å), and is 7.4 Å thick, with its lowest 50% of atoms held and Si outermost. In rev-vdW-DF2 it had the lowest surface energy, by only 1 to 3%, of 38 endings of 9 low-index faces that aren't polar, each in its smallest cell, at chemical potentials midway between those of the film's equilibria with its two neighbouring solids. In rev-vdW-DF2's tests of this slab with Cl, CO and an adatom, a finer k-mesh than the energies' moved an energy of adsorption by up to 0.03 eV (1.6%), and more held layers by 0.07 eV (4.1%), where the percentages are of those energies' mean size.", "method": "Plane-wave PAW DFT. rev-vdW-DF2 made the structures and vibrations, from starts that learned potentials proposed, and r²SCAN+rVV10, optB88-vdW and RPBE are single points on those structures. optB88-vdW is close kin to rev-vdW-DF2, so their agreement shows little, and RPBE has no dispersion, so it binds large fragments too weakly. A star marks what is adsorbed. Each fragment is alone in its cell on a clean face, where a film that grows is crowded and rough. Energies are electronic, with no zero-point energy unless they say so. The slab is Ir48Si48, with its lowest 48 atoms held, in a cell of 1.57 nm² by 22.5 Å, with a dipole correction. Its k-mesh is 2×2 shifted for structures and 2×2 shifted for energies, which are extrapolated from a Gaussian smearing of 0.2 eV. Each energy had a search for lower electronic states. rev-vdW-DF2's also tested for a magnet, and the other methods have spin only where it found one. Free molecules and solids were relaxed in rev-vdW-DF2 too, in cells and meshes of their own, and each method has one cutoff for them and the slab. Atoms count as bonded within 1.22 times the sum of their covalent radii plus 0.1 Å, and hollows of different stacking aren't told apart. Wavenumbers are with the slab held still, so by the reduced mass the stretch of a bond to one of its atoms is too low, by up to about half where that atom is much the lighter.", "search": "The learned potential PET-MAD relaxed 112 starts, which were made by docking it at random sites. It then tried 64 changes to the lowest. Another learned potential relaxed 144 more starts. DFT relaxed 5 of the proposed structures.", "known_errors": ["Against 9 binding energies of H, O and small molecules on Ru, Rh and Ir, derived from measurements, the mean absolute error was 0.33 eV (29% of the mean size) in rev-vdW-DF2, 0.49 (43%) in r²SCAN+rVV10, 0.33 (29%) in optB88-vdW and 0.29 (25%) in RPBE. In rev-vdW-DF2, all of them were too strong. RPBE's error is mostly that of NH₃ and two alkanes, which it binds too weakly or not at all. In rev-vdW-DF2, 7 differences between them of over 0.2 eV (0.61 on average) were 25% off, and 100% had the right sign. So rev-vdW-DF2 missed our pass mark (0.2 eV and 25%, with differences under 50% off and 85% right in sign). Trends between faces are barely tested. No measured case had a halogen, a precursor or a large ligand, or was on Mo or a compound.", "A random 75 early fragments were searched again, about three times as hard and from another seed. In rev-vdW-DF2 that found a state over 0.1 eV lower (3% of a mean formation energy) in 6 of them, by at most 0.8 eV. The larger ones among them had had about 50 to 65 starts on PET-MAD, where later ones have 112."], "first_starts_that_became_something_else_on_PET-MAD": {"SiI* + I*": 30, "2 I* + Si*": 10}, "adsorption_energy_eV": {"reaction": "SiI2(g) → SiI2*", "rev-vdW-DF2": -3.35, "r²SCAN+rVV10": -3.84, "optB88-vdW": -3.27, "RPBE": -2.35, "range": "1.49 eV, 47% of their mean size (0.57 eV without RPBE)", "signs": "agree"}, "formation_energy_eV": {"reaction": "2 HI(g) + SiH4(g) → SiI2* + 3 H2(g)", "rev-vdW-DF2": -3.43, "r²SCAN+rVV10": -3.66, "optB88-vdW": -3.39, "RPBE": -2.38, "range": "1.28 eV, 40% of their mean size (0.27 eV without RPBE)", "signs": "agree"}, "desorption": {"about": "Whole, by detailed balance with an ideal gas, assuming that every collision sticks with no barrier, on 15 sites a nm². It may react sooner. The adsorbate's atoms vibrate harmonically on a rigid slab, with imaginary modes and those under 50 cm⁻¹ raised to that, which understates the entropy of what is loosely bound.", "°C": [200, 300, 400], "rev-vdW-DF2_zero_point_change_on_adsorbing_eV": 0.04, "free_energy_of_adsorption_at_10_Pa_eV": {"rev-vdW-DF2": [-1.94, -1.67, -1.4], "r²SCAN+rVV10": [-2.44, -2.17, -1.89], "optB88-vdW": [-1.87, -1.59, -1.32], "RPBE": [-0.95, -0.68, -0.4]}, "log10_rate_constant_per_s": {"rev-vdW-DF2": [-17.0, -11.0, -6.8], "r²SCAN+rVV10": [-22.4, -15.4, -10.6], "optB88-vdW": [-16.2, -10.4, -6.3], "RPBE": [-6.5, -2.3, 0.6], "range": [15.9, 13.1, 11.2], "range_without_RPBE": [6.2, 5.0, 4.3]}}, "in_rev-vdW-DF2": {"bonded": "Si to 2 Ir; I to 1 Si", "bonds_to_the_slab_Å": {"Si2–Ir(s)": [2.33, 2.33], "I3–Si(s)": [2.75]}, "own_bonds_Å": {"I1–Si2": 2.5, "Si2–I3": 2.68}, "bader_charge_e": 0.51, "bader_charges_e": {"I1": -0.43, "Si2": 1.28, "I3": -0.34}, "work_function_eV": {"clean": 4.95, "with_it": 4.84}, "d_band_centre_of_the_bonded_atoms_when_clean_eV": -2.11, "largest_move_of_a_slab_atom_Å": 0.25, "wavenumbers_cm-1": "24 27 35 65 84 108 258 290 427", "poses_and_their_eV_above_it_on_the_structures_mesh": [["Si to 2 Ir; I to 1 Si", 0.0], ["I to 1 Si (×2); Si to 2 Ir and 1 Si", 0.24]], "structure_Å": "I1 0.00 0.00 2.97; Si2 -1.08 -1.50 1.29; I3 -3.19 -2.38 2.69; Ir(s) -1.93 -0.72 -0.73; Ir(s) 0.10 -2.66 -0.35; Si(s) -3.91 -1.91 0.09"}, "run_times": ["a search for a fragment's poses with the learned potential PET-MAD (99 atoms): 838 s on 16 vCPUs (Intel Xeon).", "relaxations with a learned potential, and not DFT (99 atoms): 12 s on one shared H100.", "rev-vdW-DF2 relaxation of a slab, 6 runs (96 to 99 atoms): 55 to 148 s each on 16 vCPUs (AMD EPYC, Intel Xeon).", "rev-vdW-DF2 single point on a slab, with a search for lower electronic states, 3 runs (96 to 99 atoms): 24 to 379 s each on 16 vCPUs (AMD EPYC, Intel Xeon).", "r²SCAN+rVV10 single point on a slab, with a search for lower electronic states, 2 runs (96 to 99 atoms): 115 to 126 s each on 16 vCPUs (AMD EPYC).", "optB88-vdW single point on a slab, with a search for lower electronic states, 2 runs (96 to 99 atoms): 24 to 37 s each on 16 vCPUs (AMD EPYC).", "RPBE single point on a slab, with a search for lower electronic states, 2 runs (96 to 99 atoms): 22 to 48 s each on 16 vCPUs (AMD EPYC, Intel Xeon).", "rev-vdW-DF2 force constants of an adsorbate by finite differences in the DFT code (99 atoms): 361 s on 16 vCPUs (AMD EPYC)."]}